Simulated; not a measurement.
{"step": "Hf(N(CH3)2)(NH2)(Cp)* + H* → Hf(NH2)(Cp)* + HN(CH3)2*", "abbreviations": {"Cp": "cyclopentadienyl, C5H5"}, "face": "HfN(100)", "about": "Part of a network of reactions for the thermal atomic layer deposition of HfN on itself. The slab was cut from the crystal at rev-vdW-DF2's lattice (a = 4.529 Å), and is 6.9 Å thick, with its lowest 50% of atoms held and Hf and N outermost. In rev-vdW-DF2 it had the lowest surface energy of 6 endings with the film's own formula, of 6 low-index faces that aren't polar, each in its smallest cell. In rev-vdW-DF2's tests of this slab with Cl, CO and an adatom, a finer k-mesh than the energies' moved an energy of adsorption by up to 0.02 eV (1.1%), a wider cell (where the site was the same) by 0.01 eV (0.6%), and more held layers by 0.07 eV (3.0%), where the percentages are of those energies' mean size. Its low work function can bring the program's warning of density in the vacuum, but 7.5 Å more vacuum moved the energies of NH₃, NH₂ and Br by at most 0.001 eV (0.1% of their binding). Vibrations are taken on a rigid slab, so by the reduced mass the stretch of a bond to one of its N, other than H's, can be a quarter or more too low.", "method": "Plane-wave PAW DFT in our DFT code. rev-vdW-DF2 made the structures and vibrations, from starts that learned potentials proposed, and r²SCAN+rVV10, optB88-vdW and RPBE are single points on those structures. optB88-vdW is close kin to rev-vdW-DF2, so their agreement shows little, and RPBE has no dispersion, so it binds large fragments too weakly. A star marks what is adsorbed. Each fragment is alone in its cell on a clean face, where a film that grows is crowded and rough. Energies are electronic, with no zero-point energy unless they say so. The slab is Hf60N60, with its lowest 60 atoms held, in a cell of 1.54 nm² by 27.5 Å, with a dipole correction. Its k-mesh is 2×2 shifted for structures and 3×3 shifted for energies, which are extrapolated from a Gaussian smearing of 0.2 eV. Each energy had a search for lower electronic states. rev-vdW-DF2's also tested for a magnet, and the other methods have spin only where it found one. Wavenumbers are with the slab held still, so by the reduced mass the stretch of a bond to one of its atoms is too low, by up to about half where that atom is much the lighter. Reactants and products are each at their lowest found, and apart, from runs that aren't among those timed here. Atoms count as bonded within 1.22 times the sum of their covalent radii plus 0.1 Å, and hollows of different stacking aren't told apart.", "search": "The learned potential PET-MAD began 18 scans and 40 guesses with the bonds half made, and refined the lowest. Another learned potential climbed from 32 copies of the lowest tops. DFT tried 3 of the lowest paths, and a lower one may exist. Moves between sites and conformers are taken to be faster than the step. One calculator jumped between all these structures, which is the likely cause of any warning on its trajectory's energy.", "known_errors": ["Against 15 barriers of small molecules on Ru, Rh, Ir and NiAl, derived from measurements (three are those of functionals that match molecular beams, one of them RPBE), the mean absolute error was 0.41 eV (46% of the mean size) in rev-vdW-DF2, 0.50 (55%) in r²SCAN+rVV10, 0.35 (39%) in optB88-vdW and 0.16 (18%) in RPBE. On average rev-vdW-DF2 put the 7 from the gas 0.56 eV (77%) too low, the 5 splittings on the surface 0.29 eV (31%) too low and the 3 recombinations 0.28 eV (22%) too high. In rev-vdW-DF2, 29 differences between them of over 0.2 eV (0.87 on average) were 58% off, and 86% had the right sign. So rev-vdW-DF2 missed our pass mark (0.2 eV and 25%, with differences under 50% off and 85% right in sign). RPBE met it. Trends between faces are barely tested. No measured case had a halogen, a precursor or a large ligand, or was on Mo or a silicide.", "In all 26 whole reactions that were checked against tabulated enthalpies (of metal halides, carbonyls and RuO₄), all four methods put the way from the gaseous precursor to the film too far uphill, by a mean 1.6 to 1.9 eV a molecule (47% to 57% of the mean size). Their spread doesn't show this error, and how it's shared among the steps is unknown.", "A random 162 steps were searched again on PET-MAD alone, about three times as hard and from another seed. In rev-vdW-DF2 its top was over 0.1 eV lower (about 14% of a typical barrier) in 24, and that much higher in 11. Only 10 of the lower ones were converged saddles that lead to the products, and those were at most 0.5 eV lower.", "As a test of the program alone, VASP made r²SCAN+rVV10 single points on the same structures for 1099 steps of smaller fragments without spin. Its barriers differed from our DFT code's by a mean 0.004 eV (0.6% of their mean size), and by at most 0.03."], "outcome": "The top is a saddle that was converged on DFT's forces, with a negative curvature along its mode. DFT relaxations from its two sides gave the structures before and after it. Those could stop at 0.05 eV/Å, so either may be a shelf and no true minimum. It's the highest point of a path of several stages, not all of which DFT followed.", "top_above_the_reactants_eV": {"r²SCAN+rVV10": 2.27, "optB88-vdW": 2.24, "RPBE": 2.04}, "reaction_energy_eV": {"rev-vdW-DF2": 0.89, "r²SCAN+rVV10": 1.1, "optB88-vdW": 1.03, "RPBE": 0.8, "range": "0.30 eV, 31% of their mean size (0.21 eV without RPBE)", "signs": "agree"}, "rates": {"about": "By transition-state theory, at kT/h over the highest in free energy of the top and the two sides, with no tunnelling, diffusion or count of equivalent paths. Where two fragments meet, a constant is per site, and is to be multiplied by both coverages. The adsorbate's atoms vibrate harmonically on a rigid slab, with imaginary modes and those under 50 cm⁻¹ raised to that, which understates the entropy of what is loosely bound.", "°C": [200, 300, 400], "forward": {"rev-vdW-DF2_zero_point_change_to_the_top_eV": -0.09, "rev-vdW-DF2_prefactor_over_the_top_at_300_°C_per_s": "1.3e+13", "log10_rate_constant_per_s": {"rev-vdW-DF2": [-8.1, -4.3, -1.7], "r²SCAN+rVV10": [-10.1, -6.0, -3.1], "optB88-vdW": [-9.9, -5.8, -3.0], "RPBE": [-7.8, -4.1, -1.5], "range": [2.3, 1.9, 1.6], "range_without_RPBE": [2.0, 1.7, 1.4]}}, "backward": {"rev-vdW-DF2_zero_point_change_to_the_top_eV": -0.26, "rev-vdW-DF2_prefactor_over_the_top_at_300_°C_per_s": "2.4e+12", "log10_rate_constant_per_s": {"rev-vdW-DF2": [2.5, 4.3, 5.6], "r²SCAN+rVV10": [2.7, 4.4, 5.7], "optB88-vdW": [2.1, 4.0, 5.3], "RPBE": [1.8, 3.7, 5.1], "range": [0.9, 0.7, 0.6], "range_without_RPBE": [0.6, 0.4, 0.4]}}}, "in_rev-vdW-DF2": {"apart": {"Hf(N(CH3)2)(NH2)(Cp)*": "Hf to 4 Hf and 1 N; N to 1 Hf (×2)", "H*": "H to 1 Hf", "Hf(NH2)(Cp)*": "Hf to 4 Hf and 1 N; C to 1 Hf; N to 1 Hf", "HN(CH3)2*": "N to 1 Hf"}, "along_the_path": {"before": {"eV_against_the_top_on_the_structures_mesh": -1.36, "parting_Hf1–N6_Å": 2.15, "forming_N6–H24_Å": 2.47, "bonded": "Hf to 4 Hf and 1 N; C to 1 Hf; N to 1 Hf; H to 1 Hf"}, "top": {"eV_against_the_top_on_the_structures_mesh": 0.0, "parting_Hf1–N6_Å": 2.31, "forming_N6–H24_Å": 1.33, "bonded": "Hf to 4 Hf and 1 N; C to 1 Hf (×2); N to 1 Hf; H to 1 Hf"}, "after": {"eV_against_the_top_on_the_structures_mesh": -0.29, "parting_Hf1–N6_Å": 2.49, "forming_N6–H24_Å": 1.04, "bonded": "Hf to 4 Hf and 1 N; C to 1 Hf (×2); N to 1 Hf"}}, "at_the_top": {"bonds_to_the_slab_Å": {"Hf1–N(s)": [2.25], "Hf1–Hf(s)": [3.08, 3.18, 3.25, 3.39], "C17–Hf(s)": [2.61], "C19–Hf(s)": [2.71], "N21–Hf(s)": [2.25], "H24–Hf(s)": [2.34]}, "own_bonds_Å": {"Hf1–N6": 2.31, "C2–N6": 1.45, "N6–C7": 1.45, "Hf1–C11": 2.55, "Hf1–C13": 2.6, "C11–C13": 1.4, "Hf1–C15": 2.42, "C13–C15": 1.42, "Hf1–C17": 2.29, "C15–C17": 1.46, "Hf1–C19": 2.34, "C11–C19": 1.46, "C17–C19": 1.51, "Hf1–N21": 2.23, "Hf1–H24": 2.06, "N6–H24": 1.33}, "bader_charge_e": -0.6, "bader_charges_e": {"Hf1": 1.82, "C2": 0.33, "N6": -1.05, "C7": 0.34, "C11": -0.14, "C13": -0.1, "C15": -0.21, "C17": -0.41, "C19": -0.39, "N21": -1.31}, "work_function_eV": {"clean": 2.87, "with_it": 2.83}, "d_band_centre_of_the_bonded_atoms_when_clean_eV": 1.44, "largest_move_of_a_slab_atom_Å": 0.14, "wavenumbers_cm-1": "1190i 55 61 70 74 85 113 127 137 152 162 178 200 225 245 272 284 318 332 384 439 489 540 552 570 635 657 661 694 713 747 809 834 863 880 907 958 967 1018 1039 1054 1068 1087 1106 1151 1174 1179 1206 1303 1371 1375 1397 1402 1416 1420 1428 1438 1453 1498 2810 2836 2855 2859 2890 2910 2953 2972 3105 3122 3136 3348 3425", "structure_Å": "Hf1 0.00 0.00 2.22; C2 -0.87 2.98 3.57; H3 -0.29 3.26 4.47; H4 -1.81 3.56 3.59; H5 -0.31 3.30 2.67; N6 -1.13 1.55 3.51; C7 -2.19 1.15 4.41; H8 -3.01 1.89 4.43; H9 -2.61 0.19 4.08; H10 -1.82 1.03 5.45; C11 1.51 -1.26 3.85; H12 2.44 -0.86 4.24; C13 0.28 -1.24 4.50; H14 0.09 -0.77 5.46; C15 -0.72 -1.81 3.66; H16 -1.76 -1.99 3.94; C17 -0.09 -2.28 2.43; H18 -0.37 -3.26 2.00; C19 1.36 -1.88 2.53; H20 2.16 -2.53 2.13; N21 1.61 1.54 2.21; H22 2.56 1.18 2.35; H23 1.47 2.28 2.90; H24 -1.62 1.28 2.29; Hf(s) -1.84 1.03 -0.02; Hf(s) 1.36 1.82 0.00; Hf(s) -1.00 -2.14 0.00; Hf(s) 2.14 -1.37 -0.01; N(s) 0.17 -0.16 -0.02"}}, "notes": ["Whatever has over nine atoms other than H is in a wider cell than the rest. Each energy is taken against its own cell's clean slab."], "run_times": ["a search for a fragment's poses with the learned potential PET-MAD (143 atoms): 797 s on 16 vCPUs (Intel Xeon).", "a search for a step's saddles with the learned potential PET-MAD (144 atoms): 3,087 s on 16 vCPUs (AMD EPYC).", "rev-vdW-DF2 search for a saddle and its ends in our DFT code, with the learned potential PET-MAD choosing the steps (144 atoms): 3,371 s on 16 vCPUs (AMD EPYC).", "rev-vdW-DF2 relaxation of a slab in our DFT code (120 atoms): 125 s on 16 vCPUs (AMD EPYC).", "a run of our DFT code that needed more memory, 2 runs (120 to 144 atoms): 298 to 345 s each on 16 vCPUs (AMD EPYC).", "rev-vdW-DF2 single point on a slab in our DFT code, with a search for lower electronic states, 2 runs (120 to 144 atoms): 530 to 1,102 s each on 32 vCPUs (AMD EPYC, Intel Xeon).", "r²SCAN+rVV10 single point on a slab in our DFT code, with a search for lower electronic states, 2 runs (120 to 144 atoms): 990 to 994 s each on 16 vCPUs (Intel Xeon).", "optB88-vdW single point on a slab in our DFT code, with a search for lower electronic states, 2 runs (120 to 144 atoms): 323 to 351 s each on 16 vCPUs (Intel Xeon).", "RPBE single point on a slab in our DFT code, with a search for lower electronic states, 2 runs (120 to 144 atoms): 186 to 226 s each on 16 vCPUs (AMD EPYC, Intel Xeon).", "rev-vdW-DF2 single point on a slab in our DFT code, with a search for lower electronic states (120 atoms): 122 s on 16 vCPUs (AMD EPYC).", "searches for saddles and their ends with a learned potential, and not DFT (144 atoms): 31 s on one shared H100.", "rev-vdW-DF2 force constants of an adsorbate by finite differences in our DFT code, 4 runs (144 atoms): 1,927 to 2,119 s each on 16 vCPUs (AMD EPYC)."]}